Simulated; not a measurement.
{"formula": "K2Mn3S4", "space_group": "P2/c", "property": "lattice thermal conductivity", "of": {"temperature_K": 300}, "method": {"name": "the phonons' Boltzmann equation with three-phonon, four-phonon and isotope scattering but none by spins, and wave-like tunnelling between branches, on forces from r²SCAN", "program": "The DFT code, phono3py 4.13 and FourPhonon 1.3, with our own scripts for the force constants", "known_error": "In our test of r²SCAN near 300 K on 44 crystals that are bonded in three dimensions, it lay typically 13% above single crystals' measured values and 50% above polycrystals', and one in ten was off by a factor of 2. None of those was a metal or a magnet, or held hydrogen."}, "notes": ["The crystal is taken as perfectly ordered, and any mixing of its elements on one kind of site, as in a solid solution, would usually lower the conductivity, and greatly if their masses differ widely.", "The conductivity is a mean over directions, for the perfect lattice as it is at 0 K, whether or not that survives to this temperature.", "The force constants were fitted to the forces in 78 randomly displaced supercells, with Born charges found by perturbation theory with PBEsol+U, on the crystal as relaxed in that, with a U of 3.9 eV on Mn.", "The forces are those of the antiferromagnetic state that was calculated, at 0 K. Heat that the spins carry is left out, and so is their scattering of phonons. That scattering would lower the lattice's part, above all where the spins are disordered. In our test at 300 K, MnF₂, MnO and MnTe, and NiO and Fe₂O₃ with a U, came out at 0.7 to 1.4 times their measured conductivities, but Cr₂O₃ at 3.4 times.", "The strongest bonds set the cubic forces' share, which says little of a loosely held atom.", "The carriers' medians are weighted by the heat that each mode carries, and that of the free path needn't be the product of the other two. These medians follow whichever modes still carry the heat, so more scattering can raise them.", "Branches are counted from the lowest at each wavevector.", "The phonons' mesh has 315 wavevectors, and a listed mode's share of the heat is that of all its equivalent wavevectors together. The modes nearest Γ also stand for the longer waves that the mesh misses, so their shares, and those of the lowest frequencies, depend on the mesh. The four-phonon rates are sampled at random, so the lifetime and share of a mode that is scattered mostly that way can be far off.", "Tunnelling between branches is in the conductivity, and is left out of the shares of the heat and of the medians.", "An element's sites are numbered in the order in which the structure lists them.", "The heat capacity and the diffusivity too are the vibrations' alone.", "Wavevectors q are in the reciprocal axes of the conventional cell.", "The remaining notes are on the crystal's structure and ground state.", "r²SCAN can choose the wrong magnetic order, or give one to a crystal that really has none."], "caution": "The crystal's structure or ground state is in some doubt; see the notes after the results.", "structure": {"cell": {"a": 7.211, "b": 5.718, "c": 11.077, "beta": 112.48}, "sites": [["K", "2a", 0, 0, 0], ["K", "2e", 0, 0.4872, 0.25], ["Mn", "2f", 0.5, 0.7504, 0.25], ["Mn", "4g", 0.4994, 0.2499, 0.0134], ["S", "4g", 0.291, 0.0236, 0.8307], ["S", "4g", 0.2912, 0.4756, 0.5653]], "relaxed_in": "r²SCAN", "starting_structure": "a calculated one from the Materials Project"}, "values": {"conductivity_W_per_m_K": 1.2, "conductivity_by_axis_W_per_m_K": {"a": 0.94, "b": 1.5, "c": 1.4}, "principal_conductivities_W_per_m_K": [0.83, 1.4, 1.5], "isotopically_pure_conductivity_W_per_m_K": 1.2, "conductivity_in_100_nm_grains_W_per_m_K": 1.0, "conductivity_by_axis_within_one_100_nm_grain_W_per_m_K": {"a": 0.77, "b": 1.2, "c": 1.2}, "frequency_below_which_heat_is_carried_in_100_nm_grains_cm-1": {"50%": 51, "90%": 148}, "percent_of_heat_by_the_lowest_three_branches_in_100_nm_grains": 55, "lattice_thermal_diffusivity_mm2_per_s": 0.75, "isochoric_heat_capacity_MJ_per_m3_K": 1.64, "heat_carriers": {"median_free_path_nm": 11, "median_speed_km_per_s": 2.2, "median_lifetime_ps": 4.4, "percent_of_heat_capacity_that_carries_half_the_heat": 1.0}, "frequency_below_which_heat_is_carried_cm-1": {"50%": 44, "90%": 139}, "percent_of_heat_by_frequency_cm-1": {"0 to 20": 11, "20 to 40": 31, "40 to 60": 23, "60 to 80": 12, "80 to 100": 5, "100 to 120": 4, "120 to 140": 3, "140 to 160": 3, "160 to 180": 3, "over 180": 4}, "percent_of_heat_by_branch": {"1": 12, "2": 28, "3": 22, "4": 4, "5": 4, "6": 3, "7 to 54": 28}, "modes_that_carry_the_most_heat": [{"branch": 2, "at": "q = (0, 1/9, 0)", "equivalent_wavevectors": 2, "frequency_cm-1": 18, "speed_km_per_s": 2.8, "lifetime_ps": 43, "percent_of_heat": 3.6}, {"branch": 2, "at": "q = (1/7, 1/9, 0)", "equivalent_wavevectors": 4, "frequency_cm-1": 25, "speed_km_per_s": 2.6, "lifetime_ps": 28, "percent_of_heat": 3.5}, {"branch": 3, "at": "q = (1/7, 0, 0)", "equivalent_wavevectors": 2, "frequency_cm-1": 30, "speed_km_per_s": 4.1, "lifetime_ps": 18, "percent_of_heat": 3.4}, {"branch": 3, "at": "q = (0, 1/9, 1/5)", "equivalent_wavevectors": 4, "frequency_cm-1": 41, "speed_km_per_s": 4.3, "lifetime_ps": 8.8, "percent_of_heat": 3.0}, {"branch": 3, "at": "q = (0, 1/9, 0)", "equivalent_wavevectors": 2, "frequency_cm-1": 28, "speed_km_per_s": 4.1, "lifetime_ps": 15, "percent_of_heat": 2.8}, {"branch": 2, "at": "q = (1/7, 1/9, 1/5)", "equivalent_wavevectors": 4, "frequency_cm-1": 34, "speed_km_per_s": 2.5, "lifetime_ps": 24, "percent_of_heat": 2.3}, {"branch": 2, "at": "q = (0, 0, 1/5)", "equivalent_wavevectors": 2, "frequency_cm-1": 17, "speed_km_per_s": 2.7, "lifetime_ps": 28, "percent_of_heat": 2.2}, {"branch": 3, "at": "q = (0, 0, 1/5)", "equivalent_wavevectors": 2, "frequency_cm-1": 27, "speed_km_per_s": 4.1, "lifetime_ps": 11, "percent_of_heat": 2.0}], "heat_capacity_weighted_anharmonic_linewidth_percent_of_frequency": 2.8, "cubic_forces_at_classical_thermal_displacements_percent_of_harmonic": 23, "four_phonon_percent_of_heat_carrying_phonons_scattering": 21, "tunnelling_percent_of_conductivity": 16}, "ground_state": {"method": "r²SCAN", "program": "dft", "energy_above_hull_meV_per_atom": 0, "magnetic_order": "antiferromagnetic"}, "notes_on_the_results": {"notes": ["The direction of the lowest principal value lies 4° from the normal to b and c.", "The conductivity would be 29% higher without four-phonon scattering, and unchanged in the relaxation-time approximation.", "Our own correction for the longest sound waves, which phono3py's mesh samples poorly, gives 12% of the conductivity.", "The grains' walls are taken to scatter every phonon. The conductivity in grains includes 0.20 W/(m K) of tunnelling, which was calculated again with the walls' scattering added to the modes' widths. The values by axis within one grain include tunnelling.", "Tunnelling isn't calculated again for the mean values without four-phonon scattering and with one isotope of each element, but is held at 0.20 W/(m K).", "By the fitted force constants, the lowest optical mode at Γ is 64 cm⁻¹, with 66% of its kinetic energy on K (56% on K1 and 10% on K2), 21% on Mn (20% on Mn2) and 13% on S; and the lowest mode of the waves that double the cell, at q = (1/2, 0, 0), is 29 cm⁻¹, moving the atoms mostly along b, with 57% of its kinetic energy on Mn (37% on Mn2 and 20% on Mn1) and 42% on S (21% on S1 and 21% on S2). Under 40 cm⁻¹ the fit can be off by tens of cm⁻¹, and can hide a weak instability. A mode can be low because its atoms are heavy, so these shares needn't show which atom is held most loosely.", "A separate calculation of its harmonic spectrum, by frozen waves, found no imaginary mode at its own wavevectors.", "The remaining notes are on the crystal's structure and ground state.", "Without a U, the gap in r²SCAN of a compound with moments on an open d shell can be several times too narrow."]}, "run_times": {"this_property": ["Drawing of randomly displaced supercells: 1 s on 4 vCPUs (AMD EPYC).", "r²SCAN single point, 82 runs (spin-polarised): from 18 s (54 atoms, 2×2×2 k-mesh) to 94 s (90 atoms, 12 k-points) on 16 vCPUs, summing to 59 min.", "PBEsol+U single point (18 atoms, 24 k-points, spin-polarised): 22 s on 4 vCPUs (AMD EPYC).", "PBEsol+U single point (18 atoms, 96 k-points, spin-polarised): 21 s on 16 vCPUs (AMD EPYC).", "PBEsol+U relaxation (18 atoms, 24 k-points, spin-polarised, 5 steps): 9 s on 16 vCPUs (AMD EPYC).", "PBEsol+U single point with band energies, 2 runs (18 atoms, 96 k-points, spin-polarised): 24 s (bands at 16 k-points) and 37 s (bands at 64 k-points) on 16 vCPUs (AMD EPYC).", "PBEsol+U DFPT permittivity and Born charges with their ground state (18 atoms, 36 k-points, further k-points of its own for the field's response, spin-polarised): 77 s on 16 vCPUs (AMD EPYC).", "phono3py and FourPhonon, phonon Boltzmann transport with three-phonon scattering and randomly sampled four-phonon processes, after a fit of force constants to given forces (18 atoms, 315 three-phonon q-points): 3.4 min on 16 vCPUs (AMD EPYC).", "Together these used 17 vCPU-hours."]}}